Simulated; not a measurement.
{"property": "hyperfine couplings of a paramagnetic defect, as ESR and ENDOR would see them", "host": "orthorhombic Si₂N₂O", "formula": "Si2N2O", "defect": "Fe on a site of Si", "symbol": "Fe_Si", "charge": -2, "spin_S": "2", "method": "Every coupling is calculated by DFT, and not measured, in the plane-wave PAW program VASP 6.6.1 (a patched build), with the tensors as in Szász, Hornos, Marsman and Gali (Phys. Rev. B 88, 075202). Each is under its method's name: the screened hybrid HSE06; DD-PBE0, an unscreened hybrid with a share of 1/ε∞ = 0.311 of exact exchange (with ε∞ from r²SCAN in our DFT code); the meta-GGA r²SCAN; or the GGA PBEsol. With less exact exchange a trapped carrier tends to spread further. The cell has 160 sites, on r²SCAN's lattice from our DFT code, with the Γ point alone, a cutoff of 400 eV and the PAW files Fe_pv, N, O and Si_GW. The starting structure and the spin came from an earlier search over sites, shapes and spins, in r²SCAN and HSE06 in our DFT code. HSE06 relaxed it at that spin, aiming at forces under 0.05 eV/Å. Each method was then made self-consistent at that one structure and spin, from HSE06's orbitals. The contact term includes VASP's perturbative term for the core's polarisation at Fe, N and O, which VASP finds with a GGA's potential in every method. It leaves out the frozen core's polarisation at Si. No zero-field splitting is given, since this method can't give one for spins on heavier atoms or on separate anions. The calculation is scalar-relativistic, with no spin–orbit coupling, and so has no g shift and no orbital term. It has no vibrations either. Nuclear spins, moments and abundances are from EasySpin's table, after Stone (IAEA INDC(NDS)-0658 and 0650).", "lab_check": "For transition-metal guests' own nuclei, the method missed its check against 28 measured couplings: HSE06's median error in a coupling's size was 39%, with 8 within 30%. DD-PBE0's was 39%, r²SCAN's 51% and PBEsol's 48%. Even the 16 d³ and d⁵ ions of V to Fe, which have little orbital moment, were all too small in size in HSE06, by 30 to 57%. The 5 d⁷ and d⁸ ions of Co, Ni and Cu, whose orbital term is left out, were all too large, by 15 to 216%. For nuclei other than transition-metal guests' own, the method passed its check against 73 measured couplings of 45 centres: HSE06's median error in a coupling's size was 7%, with 65 within 30%. DD-PBE0's was 7%, r²SCAN's 10% and PBEsol's 19%. HSE06's median error in 16 measured quadrupole couplings' sizes was 8%, and 58 of 71 centres had the point group of their source's model. Signs weren't checked, and many of the measured values were read from abstracts or from others' tables. Another 8 measured centres have no finished calculation.", "known_error": "In tests in HSE06 on a few centres, the largest coupling of the atom with the most spin changed by up to 7% in a cell twice as large (5 centres, in SiC, AlN, Si₃N₄ and HfO₂), by up to 3% with a higher cutoff and finer grids (9 centres), and by under 1% when relaxed further (10). In the first two of those tests, weaker couplings changed by up to 11% and 6%. All of those were at the Γ point. For five more centres in smaller cells of InGaZnO₄, In₂O₃ and ZnO, three of them at a mean-value point, the higher cutoff and finer grids changed none by over 4%. In narrower gaps the spin reaches further, and the errors are larger: for Se⁺ in Si, in PBEsol, 512 sites on a mesh changed the nearest Si's coupling by about 20%, and a weaker one by over a factor of two. Each PAW file was tested on a few small radicals or free ions, against all-electron X2C in PySCF in the same functional, with the coupling's operator by our own code. Each isotope below has VASP's error in a for the worst test with s-like spin, and for the worst with pure p or d spin, whose a comes from polarisation alone, where there was such a test. Those errors are percentages of the all-electron HSE06 value, and a positive one lies on the side away from zero. With p or d spin, much of r²SCAN's and PBEsol's difference from HSE06 in a is this error in the core's treatment, so b and the atoms' spins compare the functionals more fairly. The field gradients weren't tested in that way. Quadrupole couplings of B, Zn, Ga, Ge and In may be somewhat off. Searching 47 defects again, with three times the random moves, found a state that was over 0.1 eV lower at 5 of their 154 stable charges (3%), all in oxides.", "definitions": "Couplings are for H = S·A·I, with the state's whole spin S, and include the sign of the isotope's magnetic moment. The isotropic part a is the contact term. The axial part b is half of the dipolar principal value of largest size, so an axial tensor has a + 2b along its axis and a − b across it. At g = 2, 28.0 MHz splits a line by 1 mT. Vzz is the electric field gradient's principal value of largest size, and η is |Vxx − Vyy|/|Vzz|. In the methods other than HSE06, b and Vzz are from the principal values whose axes lie nearest to HSE06's. An atom's spin is the net spin, in electrons, of all the space that is nearer to it than to any other atom, so a vacancy's is shared among its neighbours. The parts by angular momentum are those within its PAW sphere, which misses much of a diffuse orbital and can take in some of a neighbour's. Places are in Å from the defect's middle. They and the axes are in the Cartesian frame of the primitive cell below. A small v is a vacancy.", "notes": ["Spin lies in the d shell of Fe. Except in high-spin d⁵ and octahedral d³, the missing orbital term can change its couplings by up to a factor of three, or even their sign."], "structure_in_HSE06": {"in_words": "One Fe lies on a 4-fold site of Si, with 1 O at 1.88 Å and 3 N at 1.98 Å.", "atoms_as_element_x_y_z_spin": ["Fe 0.00 0.00 0.00 3.62", "O 1.74 0.59 0.39 0.09", "N -0.48 -1.76 0.77 0.06", "N -1.33 1.24 0.79 0.06", "N -0.43 -0.24 -1.92 0.05"]}, "spin_on_all_atoms_by_element": {"HSE06": {"Fe": 3.62, "N": 0.21, "O": 0.1, "Si": 0.07}, "DD-PBE0": {"Fe": 3.65, "N": 0.19, "O": 0.1, "Si": 0.06}, "r²SCAN": {"Fe": 3.54, "N": 0.26, "O": 0.12, "Si": 0.07}, "PBEsol": {"Fe": 3.42, "N": 0.33, "O": 0.15, "Si": 0.1}}, "isotopes": {"⁵⁷Fe": {"I": "1/2", "γ/2π_MHz/T": 1.379, "natural_abundance_percent": 2.119, "tests_on_radicals": {"with pure d spin": {"all_electron_a_in_HSE06_MHz": -40.0, "VASP's_error_percent": {"HSE06": -3, "r²SCAN": 23, "PBEsol": 2}}}}, "¹⁷O": {"I": "5/2", "γ/2π_MHz/T": -5.774, "Q_barn": -0.0256, "natural_abundance_percent": 0.038, "tests_on_radicals": {"with s-like spin": {"all_electron_a_in_HSE06_MHz": -275, "VASP's_error_percent": {"HSE06": 3, "r²SCAN": 15, "PBEsol": 6}}, "with pure p spin": {"all_electron_a_in_HSE06_MHz": -58.8, "VASP's_error_percent": {"HSE06": 5, "r²SCAN": 69, "PBEsol": 19}}, "VASP's_error_in_b_in_HSE06_percent": 2}}, "²⁹Si": {"I": "1/2", "γ/2π_MHz/T": -8.465, "natural_abundance_percent": 4.6832, "tests_on_radicals": {"with s-like spin": {"all_electron_a_in_HSE06_MHz": -416, "VASP's_error_percent": {"HSE06": 1, "r²SCAN": -5, "PBEsol": 2}}, "with pure p spin": {"all_electron_a_in_HSE06_MHz": -145, "VASP's_error_percent": {"HSE06": 3, "r²SCAN": -15, "PBEsol": 8}}, "VASP's_error_in_b_in_HSE06_percent": -1}}, "¹⁴N": {"I": "1", "γ/2π_MHz/T": 3.078, "Q_barn": 0.02044, "natural_abundance_percent": 99.632, "tests_on_radicals": {"with s-like spin": {"all_electron_a_in_HSE06_MHz": 127, "VASP's_error_percent": {"HSE06": 2, "r²SCAN": 13, "PBEsol": 5}}, "with pure p spin": {"all_electron_a_in_HSE06_MHz": 26.2, "VASP's_error_percent": {"HSE06": 6, "r²SCAN": 67, "PBEsol": 22}}, "VASP's_error_in_b_in_HSE06_percent": 3}}}, "about_the_shells": "No symmetry was imposed on the runs. The approximate point group has those of the crystal's operations that keep the nearby atoms within 0.07 Å (0.2 Å in a flexible network, if its bonds match), and the main spins and their couplings within 15%, in HSE06 or on a mesh if one was run. Spins and tensors are averaged over it, since the supercell and its k-point often have less symmetry than the defect. Where they split like nuclei by more than that, the group found is too low. A shell is the nuclei of one element that lie about as far from the defect's middle and whose principal values match within about 5% of the largest, by symmetry or by chance. Its values are their mean, and its place, neighbours and axis are those of one of them. Only the defect's own atoms, those with the most spin and the most strongly coupled are given, and none that lies nearly as close to the defect's image in the next cell. The values are for one frozen structure, whose spin can be gathered on fewer atoms than ESR finds. A real centre that hops or tunnels between like distortions shows their average, and one on another of the host's sites may differ.", "approximate_point_group": "C1", "shells": [{"nucleus": "⁵⁷Fe", "count": 1, "role": "the defect's own and the one with the most spin in HSE06", "place_Å": "0.00 0.00 0.00", "neighbours": "1 O at 1.88 Å and 3 N at 1.98 Å", "spin_on_each_atom": {"HSE06": 3.621, "DD-PBE0": 3.65, "r²SCAN": 3.542, "PBEsol": 3.424}, "spin_in_its_sphere_in_HSE06": {"s": 0.019, "p": 0.06, "d": 3.464}, "isotropic_a_MHz": {"HSE06": -16.3, "DD-PBE0": -17.1, "r²SCAN": -12.9, "PBEsol": -13.3}, "core's_part_of_a_in_HSE06_MHz": -29.5, "axial_b_MHz": {"HSE06": 5.42, "DD-PBE0": 5.47, "r²SCAN": 5.12, "PBEsol": 5.02}, "principal_values_in_HSE06_MHz": [-25.2, -18.1, -5.43], "axis_of_b_in_HSE06": "0.87 0.31 -0.39"}, {"nucleus": "¹⁷O", "count": 1, "place_Å": "1.74 0.59 0.39", "from_the_nearest_atom_with_the_most_spin_Å": 1.88, "neighbours": "1 Si at 1.56 Å and 1 Fe at 1.88 Å", "spin_on_each_atom": {"HSE06": 0.091, "DD-PBE0": 0.086, "r²SCAN": 0.11, "PBEsol": 0.129}, "spin_in_its_sphere_in_HSE06": {"s": 0.004, "p": 0.051}, "isotropic_a_MHz": {"HSE06": -9.6, "DD-PBE0": -9.53, "r²SCAN": -12.2, "PBEsol": -9.21}, "core's_part_of_a_in_HSE06_MHz": 2.22, "axial_b_MHz": {"HSE06": -1.12, "DD-PBE0": -1.08, "r²SCAN": -1.33, "PBEsol": -1.36}, "principal_values_in_HSE06_MHz": [-11.8, -8.81, -8.14], "axis_of_b_in_HSE06": "0.82 0.43 0.37", "quadrupole_coupling_eQVzz/h_MHz": {"HSE06": -2.39, "DD-PBE0": -2.41, "r²SCAN": -2.16, "PBEsol": -2.15}, "η_in_HSE06": 0.11}, {"nucleus": "²⁹Si", "count": 1, "place_Å": "3.13 -0.02 0.01", "from_the_nearest_atom_with_the_most_spin_Å": 3.13, "neighbours": "1 O at 1.56 Å and 3 N at 1.74 to 1.75 Å", "spin_on_each_atom": {"HSE06": 0.011, "DD-PBE0": 0.01, "r²SCAN": 0.012, "PBEsol": 0.016}, "spin_in_its_sphere_in_HSE06": {"s": 0.002, "p": 0.004, "d": 0.004}, "isotropic_a_MHz": {"HSE06": -5.51, "DD-PBE0": -5.16, "r²SCAN": -6.29, "PBEsol": -7.55}, "axial_b_MHz": {"HSE06": -0.59, "DD-PBE0": -0.59, "r²SCAN": -0.6, "PBEsol": -0.61}, "principal_values_in_HSE06_MHz": [-6.7, -4.95, -4.89], "axis_of_b_in_HSE06": "0.97 -0.23 -0.07"}, {"nucleus": "¹⁴N", "count": 2, "place_Å": "-0.48 -1.76 0.77", "from_the_nearest_atom_with_the_most_spin_Å": 1.98, "neighbours": "2 Si at 1.64 Å and 1 Fe at 1.98 Å", "spin_on_each_atom": {"HSE06": 0.062, "DD-PBE0": 0.057, "r²SCAN": 0.077, "PBEsol": 0.095}, "spin_in_its_sphere_in_HSE06": {"s": 0.003, "p": 0.024}, "isotropic_a_MHz": {"HSE06": 2.63, "DD-PBE0": 2.54, "r²SCAN": 3.68, "PBEsol": 2.98}, "core's_part_of_a_in_HSE06_MHz": -0.47, "axial_b_MHz": {"HSE06": 0.55, "DD-PBE0": 0.54, "r²SCAN": 0.6, "PBEsol": 0.61}, "principal_values_in_HSE06_MHz": [3.73, 2.44, 1.72], "axis_of_b_in_HSE06": "0.09 0.92 -0.38", "quadrupole_coupling_eQVzz/h_MHz": {"HSE06": 1.23, "DD-PBE0": 1.26, "r²SCAN": 1.1, "PBEsol": 0.99}, "η_in_HSE06": 0.82}, {"nucleus": "¹⁴N", "count": 1, "place_Å": "-0.43 -0.24 -1.92", "from_the_nearest_atom_with_the_most_spin_Å": 1.98, "neighbours": "2 Si at 1.64 Å and 1 Fe at 1.98 Å", "spin_on_each_atom": {"HSE06": 0.054, "DD-PBE0": 0.049, "r²SCAN": 0.067, "PBEsol": 0.086}, "spin_in_its_sphere_in_HSE06": {"s": 0.003, "p": 0.022}, "isotropic_a_MHz": {"HSE06": 2.3, "DD-PBE0": 2.22, "r²SCAN": 3.21, "PBEsol": 2.6}, "core's_part_of_a_in_HSE06_MHz": -0.44, "axial_b_MHz": {"HSE06": 0.57, "DD-PBE0": 0.56, "r²SCAN": 0.62, "PBEsol": 0.64}, "principal_values_in_HSE06_MHz": [3.45, 2.25, 1.2], "quadrupole_coupling_eQVzz/h_MHz": {"HSE06": 1.04, "DD-PBE0": 1.08, "r²SCAN": 0.9, "PBEsol": 0.77}, "η_in_HSE06": 0.5}, {"nucleus": "²⁹Si", "count": 1, "place_Å": "-1.50 2.67 -0.02", "from_the_nearest_atom_with_the_most_spin_Å": 3.06, "neighbours": "1 O at 1.65 Å and 3 N at 1.65 to 1.75 Å", "spin_on_each_atom": {"HSE06": 0.009, "DD-PBE0": 0.008, "r²SCAN": 0.011, "PBEsol": 0.013}, "spin_in_its_sphere_in_HSE06": {"s": 0.001, "p": 0.003, "d": 0.003}, "isotropic_a_MHz": {"HSE06": -2.22, "DD-PBE0": -2.08, "r²SCAN": -2.84, "PBEsol": -3.29}, "axial_b_MHz": {"HSE06": -0.54, "DD-PBE0": -0.54, "r²SCAN": -0.52, "PBEsol": -0.52}, "principal_values_in_HSE06_MHz": [-3.29, -1.9, -1.47], "axis_of_b_in_HSE06": "-0.44 0.89 -0.10"}, {"nucleus": "²⁹Si", "count": 1, "place_Å": "-0.11 -1.75 -2.48", "from_the_nearest_atom_with_the_most_spin_Å": 3.04, "neighbours": "1 O at 1.64 Å and 3 N at 1.64 to 1.75 Å", "spin_on_each_atom": {"HSE06": 0.006, "DD-PBE0": 0.005, "r²SCAN": 0.006, "PBEsol": 0.008}, "spin_in_its_sphere_in_HSE06": {"s": -0.001, "p": 0.001, "d": 0.003}, "isotropic_a_MHz": {"HSE06": 2.0, "DD-PBE0": 1.94, "r²SCAN": 2.73, "PBEsol": 2.49}, "axial_b_MHz": {"HSE06": -0.48, "DD-PBE0": -0.48, "r²SCAN": -0.49, "PBEsol": -0.46}, "principal_values_in_HSE06_MHz": [2.57, 2.39, 1.04], "axis_of_b_in_HSE06": "0.05 0.49 0.87"}, {"nucleus": "²⁹Si", "count": 1, "place_Å": "-0.14 -1.76 2.38", "from_the_nearest_atom_with_the_most_spin_Å": 2.97, "neighbours": "3 N at 1.64 to 1.75 Å and 1 O at 1.65 Å", "spin_on_each_atom": {"HSE06": 0.011, "DD-PBE0": 0.011, "r²SCAN": 0.013, "PBEsol": 0.016}, "spin_in_its_sphere_in_HSE06": {"p": 0.002, "d": 0.004}, "isotropic_a_MHz": {"HSE06": -0.97, "DD-PBE0": -0.91, "r²SCAN": -0.61, "PBEsol": -1.01}, "axial_b_MHz": {"HSE06": -0.48, "DD-PBE0": -0.48, "r²SCAN": -0.46, "PBEsol": -0.45}, "principal_values_in_HSE06_MHz": [-1.93, -0.61, -0.39], "axis_of_b_in_HSE06": "0.01 -0.65 0.76"}], "agreement_between_methods": {"about": "Each is against HSE06. The overlap is 1 − Σ|s − s′|/Σ(|s| + |s′|) over all atoms, and is 1 where their spins are the same. The counts and the mean are over the shells above that have a principal value of 5 MHz or more in HSE06, and the mean is of the changes' sizes, in the principal value whose axis lies nearest to that of HSE06's largest.", "DD-PBE0": {"overlap_of_the_atoms'_spins": 0.99, "shells_with_the_same_sign_of_a": "3 of 3", "same_strongest_shell": true, "mean_change_in_the_largest_principal_value_percent": 3}, "r²SCAN": {"overlap_of_the_atoms'_spins": 0.98, "shells_with_the_same_sign_of_a": "3 of 3", "same_strongest_shell": true, "mean_change_in_the_largest_principal_value_percent": 18}, "PBEsol": {"overlap_of_the_atoms'_spins": 0.95, "shells_with_the_same_sign_of_a": "3 of 3", "same_strongest_shell": true, "mean_change_in_the_largest_principal_value_percent": 16}}, "host_crystal": {"space_group": "Cmc2_1", "primitive_cell_Å": ["0.0000 0.0000 4.8559", "4.4423 2.7505 0.0000", "-4.4423 2.7505 0.0000"], "supercell_matrix": [[-2, 2, 1], [-2, -2, -1], [0, -2, 1]], "nearest_image_Å": 13.5}, "run_times": ["a rough start in PBEsol or PBEsol+U, an HSE06 relaxation, and the couplings in HSE06 and then in the three other methods, in VASP (160 atoms): 5,074 s on 16 vCPUs (AMD EPYC)."]}